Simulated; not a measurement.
{"formula": "BaAu2P4", "space_group": "Fddd", "property": "band gap under pressure", "method": {"name": "r²SCAN, from cells of slightly less and more volume with the shape and atoms relaxed, at 0 K", "program": "dft", "known_error": "In our tests of r²SCAN on nine mostly stiff crystals without moments, the gap's dE/d ln V was on average 1.0 eV from the measured one and its dE/dP 7 meV per GPa, though a soft crystal's error per GPa can be many times that."}, "notes": ["The slopes leave out spin–orbit coupling, which can change them."], "caution": "Some of these results are doubtful; see the notes after them.", "structure": {"origin_choice": 2, "cell": {"a": 6.456, "b": 9.061, "c": 22.313}, "sites": [["Ba", "8a", 0.125, 0.125, 0.125], ["Au", "16g", 0.125, 0.125, 0.2892], ["P", "32h", 0.0638, 0.0116, 0.546]], "relaxed_in": "r²SCAN", "starting_structure": "a measured one from the Crystallography Open Database"}, "values": {"gap_slope_with_pressure_meV_per_GPa": 12.2, "gap_slope_with_log_volume_eV": -0.48, "least_direct_gap_slope_with_log_volume_eV": -0.67, "hydrostatic_bulk_modulus_GPa": 39.2}, "ground_state": {"method": "r²SCAN", "program": "dft", "energy_above_hull_meV_per_atom": 0, "band_gap_eV": 0.46, "band_gap_with_spin_orbit_eV": 0.51, "magnetic_order": "none"}, "notes_on_the_results": {"notes": ["With 2% less and more volume (steps of 0.02 in ln V), and the shape and atoms relaxed, the pressure changes by +0.83 and −0.74 GPa, which is a bulk modulus of 39.2 GPa. Each 1% of volume changes a by −0.12%, b by 0.42% and c by 0.70%.", "The r²SCAN gap changes by +10 meV when squeezed and by −9 meV when stretched, so dE/d ln V is −0.48 eV and dE/dP is 12.2 meV per GPa.", "The least direct gap changes by +14 meV when squeezed and by −13 meV when stretched, so its dE/d ln V is −0.67 eV and its dE/dP is 17.1 meV per GPa.", "A slope of under 1 eV in the volume is within the method's error, so even its sign is unsure.", "The remaining notes are on the crystal's structure and ground state.", "In r²SCAN, a gap as narrow as this crystal's is often half the real one, or less."]}, "run_times": {"this_property": ["r²SCAN relaxation in a fixed cell, 6 runs (14 atoms, 135 k-points): from 8 s (1 step) to 19 s (5 steps) on 16 vCPUs (AMD EPYC), summing to 73 s.", "r²SCAN single point with band energies (14 atoms, 96 k-points, bands at 29 k-points): 19 s on 4 vCPUs (AMD EPYC).", "r²SCAN single point with band energies, 2 runs (14 atoms, 96 k-points, bands at 30 k-points): 7 to 8 s each on 16 vCPUs (AMD EPYC).", "Together these used 25 vCPU-minutes."]}}